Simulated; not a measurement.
{"formula": "KNa4Pd3F12", "space_group": "Im-3", "property": "magnetic ground state among collinear orders", "method": {"name": "r²SCAN", "program": "dft", "known_error": "On oxides and halides that come out as metals without a U in our tests, it told rightly whether a magnet has a net moment or is an antiferromagnet in 25 of 44, and gave moments to 32 of 38 that have no magnetic order. Its competing phases and elements may have used any of our builds. Put on one zero, their energies agreed within 0.13 meV per atom in nine of ten, but about one magnetic run in fifty ended in another state."}, "notes": ["The moments are spins alone, and a site's is that within a sphere whose radius is about 0.4 of its atom's shortest bond.", "Without a U, r²SCAN can turn an insulating oxide or halide with moments into a metal.", "r²SCAN can give a metal moments that are too large, or that the real one lacks, and can choose the wrong order."], "caution": "Some of these results are doubtful; see the notes after them.", "structure": {"cell": {"a": 8.177}, "sites": [["K", "2a", 0, 0, 0], ["Na", "8c", 0.25, 0.25, 0.25], ["Pd", "6b", 0, 0.5, 0.5], ["F", "24g", 0, 0.1636, 0.3241]], "relaxed_in": "r²SCAN", "starting_structure": "a calculated one from the Alexandria database"}, "values": {"magnetic_order": "ferromagnetic", "kind_of_order_is_decided_in_this_method": false, "net_moment_μB_per_formula_unit": 1.0, "magnetisation_T": 0.043, "site_moments_μB": {"Pd": 0.2}, "spin_polarisation_at_fermi_level_percent": -100, "whole_band_gap_of_the_insulating_spin_eV": 2.54, "list_of_orders": [{"order": "parallel spins", "energy_meV_per_magnetic_atom": 0}, {"order": "spins opposed in 1/3 of the Pd–Pd pairs at 4.09 Å", "energy_meV_per_magnetic_atom": 3.2}, {"order": "spins opposed in 2/3 of the Pd–Pd pairs at 4.09 Å", "energy_meV_per_magnetic_atom": 6.6}, {"order": "spins opposed in all of the Pd–Pd pairs at 4.09 Å", "energy_meV_per_magnetic_atom": 9.7}]}, "ground_state": {"method": "r²SCAN", "program": "dft", "energy_above_hull_meV_per_atom": 18}, "notes_on_the_results": {"notes": ["By their coarse meshes of k-points, the list's energies can be several meV off.", "The polarisation is averaged over about 0.1 eV, and is negative since it favours the minority spin.", "The magnetic order is undecided, since the lowest states are too close to rank with confidence. One of them has opposed spins and no net moment, and the values are for another.", "This is the lowest state found from five collinear starts. The list's distances and energies, per Pd, are from rougher runs with fewer k-points, on the structure relaxed from parallel spins. With the full k-points, and relaxed only where that promised a gain, the best other state lies 3.2 meV per Pd higher. The list leaves out the state without moments, which lies at +36.", "The ground state's Fermi level lies less than 0.1 eV above a gap of about 0.3 eV, with 2 electrons between them for every 20 atoms, and about 0.1 eV below a gap of about 2.0 eV, with 1 hole between them for every 20 atoms. A functional without exact exchange, or a high symmetry, can spread out a carrier that the real crystal traps. It is a half-metal, with its gap in the majority spin."]}}